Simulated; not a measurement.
{"material": "amorphous Si₀.₅Y₀.₅O₁.₅N₀.₁₇ on GaN", "family": "amorphous insulators on GaN and silicon carbide", "design": {"channel": "GaN", "host": "Si", "guest": "Y", "share": 0.5, "nitrogen": 0.1}, "what": "one periodic stack of amorphous Si₀.₅Y₀.₅O₁.₅N₀.₁₇ and GaN(0001), with two interfaces", "formula": "Ga120Y22H18N128O74Si22", "method": "Quenched from the melt with the learned potential PET-MAD, and partly relaxed in r²SCAN with the channel's inner planes held. The barriers use this stack's line-up, HSE06 edges for the channel, and dielectric-dependent PBE0 edges for the vibrating glass. The channel is two mirrored halves, whose backs are capped with hydrogen and face each other across a gap.", "check_against_measurements": {"summary": "Barriers for holes were compared with 18 photoemission values from three groups, mostly of simple oxides on GaN. A change of insulator within one group's values was 0.63 eV off, against 1.03 eV for predicting no change, but among the metal oxides alone it was hardly better than predicting no change. Barriers for electrons failed the same check (1.6 eV off, no better than no change), and oxynitrides, the interface's own dipole and the other properties are unchecked.", "properties": {"barrier for holes": {"bar": "missed, with an error in a change of 0.63 eV, where 0.5 was allowed and predicting no change gives 1.03", "least_change_taken_as_resolved": "0.65 eV"}}, "failed": {"barrier for electrons": "an error in a change of 1.63 eV, against a bar of 0.50 and 1.60 for predicting no change"}}, "known_limit": "Against 12 measured cases on GaN and SiC, ten of this method's conduction edges were within about 0.8 eV, as often high as low. MgO's was about 3 eV too low, and that of an oxide of Al and Ti 1.5 eV too high. So a change in the barrier for electrons between insulators was no better than predicting none.", "caveats": ["By our own rule, a cell is partly crystallised if its cations' strongest Bragg peak is over half a perfect crystal's. Glassy ones have 0.15 to 0.4 of it, and some lie between.", "The hybrid's gaps of these glasses can miss those of real films by about 2 eV either way. Silica's is 9.9 eV against a measured 8.9 (Afanas'ev and Stesmans, 2000), and MgO's barriers on GaN are 2.3 eV for holes and 0.1 for electrons, against a measured 1.2 and 2.8 (Supardan and colleagues, 2019)."], "against_photoemission": "This very pair wasn't compared. In the check's SiO₂ on GaN, the barrier for holes is within 0.1 eV of the median of 2 series of measurements (whose values span 1.2 eV). Nitrogen moves the valence edge, and this design may miss by another amount.", "quench_ps": 13.8, "partly_crystallised": false, "strongest_bragg_peak_of_the_cations": 0.198, "barriers_ev": {"electrons": 2.938, "holes": 0.414}, "r2scan_gap_at_one_k_point_ev": 1.437, "largest_force_left_ev_angstrom": 0.312, "structure_from_learned_potential": {"lattice_angstrom": [[9.567, 5.524, 0.0], [-9.567, 5.524, 0.0], [0.0, 0.0, 46.916]], "sites_fractional": [["Ga", 0.9992, 0.5002, 0.5992], ["Ga", 0.1623, 0.8336, 0.5988], ["Ga", 0.998, 0.995, 0.5918], ["Ga", 0.1677, 0.3353, 0.5985], ["Ga", 0.3297, 0.6665, 0.597], ["Ga", 0.3376, 0.167, 0.5956], ["Ga", 0.4981, 0.5004, 0.6015], ["Ga", 0.6612, 0.8282, 0.5984], ["Ga", 0.4932, 0.9985, 0.5966], ["Ga", 0.667, 0.3341, 0.5974], ["Ga", 0.8299, 0.6695, 0.6003], ["Ga", 0.8265, 0.1638, 0.5984], ["N", 0.1611, 0.6665, 0.5843], ["N", 0.3297, 0.9978, 0.5831], ["N", 0.1657, 0.1665, 0.5856], ["N", 0.3331, 0.499, 0.5844], ["N", 0.4973, 0.8325, 0.584], ["N", 0.5023, 0.3371, 0.5835], ["N", 0.6613, 0.6648, 0.5848], ["N", 0.8309, 0.9984, 0.5852], ["N", 0.6635, 0.1663, 0.5839], ["N", 0.8344, 0.5026, 0.586], ["N", 0.9959, 0.8298, 0.583], ["N", 0.996, 0.3296, 0.5856], ["Ga", 0.1658, 0.6667, 0.5429], ["Ga", 0.3328, 0.9991, 0.5421], ["Ga", 0.1679, 0.1683, 0.5422], ["Ga", 0.3349, 0.5003, 0.5431], ["Ga", 0.4995, 0.8328, 0.5426], ["Ga", 0.5014, 0.3355, 0.5426], ["Ga", 0.6655, 0.6656, 0.5434], ["Ga", 0.8313, 0.9995, 0.5423], ["Ga", 0.6659, 0.167, 0.5425], ["Ga", 0.8339, 0.5009, 0.5435], ["Ga", 0.9994, 0.8308, 0.5419], ["Ga", 0.9995, 0.3332, 0.5433], ["N", 0.0, 0.5, 0.529], ["N", 0.1667, 0.8333, 0.529], ["N", 0.0, 0.0, 0.529], ["N", 0.1667, 0.3333, 0.529], ["N", 0.3333, 0.6667, 0.529], ["N", 0.3333, 0.1667, 0.529], ["N", 0.5, 0.5, 0.529], ["N", 0.6667, 0.8333, 0.529], ["N", 0.5, 0.0, 0.529], ["N", 0.6667, 0.3333, 0.529], ["N", 0.8333, 0.6667, 0.529], ["N", 0.8333, 0.1667, 0.529], ["Ga", 0.0, 0.5, 0.4873], ["Ga", 0.1667, 0.8333, 0.4873], ["Ga", 0.0, 0.0, 0.4873], ["Ga", 0.1667, 0.3333, 0.4873], ["Ga", 0.3333, 0.6667, 0.4873], ["Ga", 0.3333, 0.1667, 0.4873], ["Ga", 0.5, 0.5, 0.4873], ["Ga", 0.6667, 0.8333, 0.4873], ["Ga", 0.5, 0.0, 0.4873], ["Ga", 0.6667, 0.3333, 0.4873], ["Ga", 0.8333, 0.6667, 0.4873], ["Ga", 0.8333, 0.1667, 0.4873], ["N", 0.1667, 0.6667, 0.4737], ["N", 0.3333, 1.0, 0.4737], ["N", 0.1667, 0.1667, 0.4737], ["N", 0.3333, 0.5, 0.4737], ["N", 0.5, 0.8333, 0.4737], ["N", 0.5, 0.3333, 0.4737], ["N", 0.6667, 0.6667, 0.4737], ["N", 0.8333, 1.0, 0.4737], ["N", 0.6667, 0.1667, 0.4737], ["N", 0.8333, 0.5, 0.4737], ["N", 0.0, 0.8333, 0.4737], ["N", 1.0, 0.3333, 0.4737], ["Ga", 0.1667, 0.6667, 0.432], ["Ga", 0.3333, 1.0, 0.432], ["Ga", 0.1667, 0.1667, 0.432], ["Ga", 0.3333, 0.5, 0.432], ["Ga", 0.5, 0.8333, 0.432], ["Ga", 0.5, 0.3333, 0.432], ["Ga", 0.6667, 0.6667, 0.432], ["Ga", 0.8333, 1.0, 0.432], ["Ga", 0.6667, 0.1667, 0.432], ["Ga", 0.8333, 0.5, 0.432], ["Ga", 0.0, 0.8333, 0.432], ["Ga", 1.0, 0.3333, 0.432], ["N", 0.0, 0.5, 0.4183], ["N", 0.1667, 0.8333, 0.4183], ["N", 0.0, 0.0, 0.4183], ["N", 0.1667, 0.3333, 0.4183], ["N", 0.3333, 0.6667, 0.4183], ["N", 0.3333, 0.1667, 0.4183], ["N", 0.5, 0.5, 0.4183], ["N", 0.6667, 0.8333, 0.4183], ["N", 0.5, 0.0, 0.4183], ["N", 0.6667, 0.3333, 0.4183], ["N", 0.8333, 0.6667, 0.4183], ["N", 0.8333, 0.1667, 0.4183], ["Ga", 0.0, 0.5, 0.3766], ["Ga", 0.1667, 0.8333, 0.3766], ["Ga", 0.0, 0.0, 0.3766], ["Ga", 0.1667, 0.3333, 0.3766], ["Ga", 0.3333, 0.6667, 0.3766], ["Ga", 0.3333, 0.1667, 0.3766], ["Ga", 0.5, 0.5, 0.3766], ["Ga", 0.6667, 0.8333, 0.3766], ["Ga", 0.5, 0.0, 0.3766], ["Ga", 0.6667, 0.3333, 0.3766], ["Ga", 0.8333, 0.6667, 0.3766], ["Ga", 0.8333, 0.1667, 0.3766], ["N", 0.1667, 0.6667, 0.363], ["N", 0.3333, 1.0, 0.363], ["N", 0.1667, 0.1667, 0.363], ["N", 0.3333, 0.5, 0.363], ["N", 0.5, 0.8333, 0.363], ["N", 0.5, 0.3333, 0.363], ["N", 0.6667, 0.6667, 0.363], ["N", 0.8333, 1.0, 0.363], ["N", 0.6667, 0.1667, 0.363], ["N", 0.8333, 0.5, 0.363], ["N", 0.0, 0.8333, 0.363], ["N", 1.0, 0.3333, 0.363], ["H", 0.3333, 1.0, 0.3412], ["H", 0.1667, 0.1667, 0.3412], ["H", 0.3333, 0.5, 0.3412], ["H", 0.5, 0.8333, 0.3412], ["H", 0.6667, 0.6667, 0.3412], ["H", 0.6667, 0.1667, 0.3412], ["H", 0.8333, 0.5, 0.3412], ["H", 0.0, 0.8333, 0.3412], ["H", 1.0, 0.3333, 0.3412], ["Ga", 0.0014, 0.4989, 0.0058], ["Ga", 0.1736, 0.8369, 0.0061], ["Ga", 0.0029, 0.9952, 0.0009], ["Ga", 0.166, 0.3323, 0.0037], ["Ga", 0.3526, 0.6684, 0.9971], ["Ga", 0.3296, 0.1681, 0.9979], ["Ga", 0.4964, 0.5027, 0.002], ["Ga", 0.6763, 0.838, 0.9981], ["Ga", 0.4995, 0.9956, 0.9993], ["Ga", 0.6588, 0.3231, 0.999], ["Ga", 0.8382, 0.6656, 0.0005], ["Ga", 0.8325, 0.1693, 0.9982], ["N", 0.1757, 0.6667, 0.0103], ["N", 0.3346, 0.0051, 0.0147], ["N", 0.1641, 0.1637, 0.0143], ["N", 0.3318, 0.4991, 0.016], ["N", 0.5075, 0.8323, 0.0136], ["N", 0.4968, 0.3348, 0.013], ["N", 0.6703, 0.6649, 0.013], ["N", 0.8395, 0.0046, 0.0125], ["N", 0.665, 0.1625, 0.0139], ["N", 0.831, 0.4943, 0.013], ["N", 0.0022, 0.8291, 0.0155], ["N", 0.9984, 0.3327, 0.0149], ["Ga", 0.1697, 0.6667, 0.056], ["Ga", 0.3358, 0.0031, 0.056], ["Ga", 0.167, 0.1656, 0.0556], ["Ga", 0.3336, 0.5003, 0.0565], ["Ga", 0.5014, 0.8335, 0.0548], ["Ga", 0.4991, 0.3331, 0.055], ["Ga", 0.6667, 0.667, 0.0552], ["Ga", 0.8335, 0.0007, 0.0546], ["Ga", 0.6665, 0.1658, 0.055], ["Ga", 0.8308, 0.4986, 0.0557], ["Ga", 0.9993, 0.8333, 0.0568], ["Ga", 0.9989, 0.331, 0.0565], ["N", 0.0, 0.5, 0.069], ["N", 0.1667, 0.8333, 0.069], ["N", 0.0, 0.0, 0.069], ["N", 0.1667, 0.3333, 0.069], ["N", 0.3333, 0.6667, 0.069], ["N", 0.3333, 0.1667, 0.069], ["N", 0.5, 0.5, 0.069], ["N", 0.6667, 0.8333, 0.069], ["N", 0.5, 0.0, 0.069], ["N", 0.6667, 0.3333, 0.069], ["N", 0.8333, 0.6667, 0.069], ["N", 0.8333, 0.1667, 0.069], ["Ga", 0.0, 0.5, 0.1107], ["Ga", 0.1667, 0.8333, 0.1107], ["Ga", 0.0, 0.0, 0.1107], ["Ga", 0.1667, 0.3333, 0.1107], ["Ga", 0.3333, 0.6667, 0.1107], ["Ga", 0.3333, 0.1667, 0.1107], ["Ga", 0.5, 0.5, 0.1107], ["Ga", 0.6667, 0.8333, 0.1107], ["Ga", 0.5, 0.0, 0.1107], ["Ga", 0.6667, 0.3333, 0.1107], ["Ga", 0.8333, 0.6667, 0.1107], ["Ga", 0.8333, 0.1667, 0.1107], ["N", 0.1667, 0.6667, 0.1244], ["N", 0.3333, 1.0, 0.1244], ["N", 0.1667, 0.1667, 0.1244], ["N", 0.3333, 0.5, 0.1244], ["N", 0.5, 0.8333, 0.1244], ["N", 0.5, 0.3333, 0.1244], ["N", 0.6667, 0.6667, 0.1244], ["N", 0.8333, 1.0, 0.1244], ["N", 0.6667, 0.1667, 0.1244], ["N", 0.8333, 0.5, 0.1244], ["N", 0.0, 0.8333, 0.1244], ["N", 1.0, 0.3333, 0.1244], ["Ga", 0.1667, 0.6667, 0.1661], ["Ga", 0.3333, 1.0, 0.1661], ["Ga", 0.1667, 0.1667, 0.1661], ["Ga", 0.3333, 0.5, 0.1661], ["Ga", 0.5, 0.8333, 0.1661], ["Ga", 0.5, 0.3333, 0.1661], ["Ga", 0.6667, 0.6667, 0.1661], ["Ga", 0.8333, 1.0, 0.1661], ["Ga", 0.6667, 0.1667, 0.1661], ["Ga", 0.8333, 0.5, 0.1661], ["Ga", 0.0, 0.8333, 0.1661], ["Ga", 1.0, 0.3333, 0.1661], ["N", 0.0, 0.5, 0.1797], ["N", 0.1667, 0.8333, 0.1797], ["N", 0.0, 0.0, 0.1797], ["N", 0.1667, 0.3333, 0.1797], ["N", 0.3333, 0.6667, 0.1797], ["N", 0.3333, 0.1667, 0.1797], ["N", 0.5, 0.5, 0.1797], ["N", 0.6667, 0.8333, 0.1797], ["N", 0.5, 0.0, 0.1797], ["N", 0.6667, 0.3333, 0.1797], ["N", 0.8333, 0.6667, 0.1797], ["N", 0.8333, 0.1667, 0.1797], ["Ga", 0.0, 0.5, 0.2214], ["Ga", 0.1667, 0.8333, 0.2214], ["Ga", 0.0, 0.0, 0.2214], ["Ga", 0.1667, 0.3333, 0.2214], ["Ga", 0.3333, 0.6667, 0.2214], ["Ga", 0.3333, 0.1667, 0.2214], ["Ga", 0.5, 0.5, 0.2214], ["Ga", 0.6667, 0.8333, 0.2214], ["Ga", 0.5, 0.0, 0.2214], ["Ga", 0.6667, 0.3333, 0.2214], ["Ga", 0.8333, 0.6667, 0.2214], ["Ga", 0.8333, 0.1667, 0.2214], ["N", 0.1667, 0.6667, 0.2351], ["N", 0.3333, 1.0, 0.2351], ["N", 0.1667, 0.1667, 0.2351], ["N", 0.3333, 0.5, 0.2351], ["N", 0.5, 0.8333, 0.2351], ["N", 0.5, 0.3333, 0.2351], ["N", 0.6667, 0.6667, 0.2351], ["N", 0.8333, 1.0, 0.2351], ["N", 0.6667, 0.1667, 0.2351], ["N", 0.8333, 0.5, 0.2351], ["N", 0.0, 0.8333, 0.2351], ["N", 1.0, 0.3333, 0.2351], ["H", 0.3333, 1.0, 0.2568], ["H", 0.1667, 0.1667, 0.2568], ["H", 0.3333, 0.5, 0.2568], ["H", 0.5, 0.8333, 0.2568], ["H", 0.6667, 0.6667, 0.2568], ["H", 0.6667, 0.1667, 0.2568], ["H", 0.8333, 0.5, 0.2568], ["H", 0.0, 0.8333, 0.2568], ["H", 1.0, 0.3333, 0.2568], ["O", 0.7301, 0.5426, 0.8896], ["O", 0.5141, 0.093, 0.8179], ["Si", 0.8411, 0.1775, 0.9276], ["O", 0.7243, 0.0356, 0.7326], ["Y", 0.5064, 0.4606, 0.8928], ["N", 0.8815, 0.0512, 0.9237], ["O", 0.9678, 0.208, 0.7617], ["Si", 0.7811, 0.0272, 0.7005], ["O", 0.179, 0.5491, 0.9343], ["O", 0.9543, 0.467, 0.7107], ["Y", 0.1911, 0.376, 0.7645], ["O", 0.537, 0.4905, 0.7542], ["O", 0.5331, 0.2734, 0.8996], ["Y", 0.2945, 0.7443, 0.8642], ["Y", 0.378, 0.4529, 0.8282], ["Si", 0.7296, 0.7055, 0.8299], ["O", 0.3191, 0.3209, 0.8666], ["O", 0.8753, 0.8096, 0.9202], ["O", 0.2588, 0.7001, 0.8169], ["Si", 0.1968, 0.9128, 0.8968], ["O", 0.8277, 0.708, 0.6369], ["Si", 0.5775, 0.7795, 0.8736], ["O", 0.0934, 0.0974, 0.8489], ["O", 0.5337, 0.8967, 0.8668], ["O", 0.1232, 0.8353, 0.9283], ["O", 0.3244, 0.8599, 0.6941], ["O", 0.0125, 0.4753, 0.6399], ["Y", 0.6657, 0.4852, 0.7887], ["O", 0.9485, 0.2286, 0.8315], ["O", 0.4623, 0.3013, 0.8052], ["O", 0.1576, 0.8713, 0.6355], ["O", 0.3363, 0.1089, 0.8476], ["O", 0.6288, 0.3068, 0.9612], ["O", 0.1753, 0.3613, 0.6382], ["Si", 0.5028, 0.5995, 0.7356], ["O", 0.7894, 0.3225, 0.8545], ["O", 0.1103, 0.532, 0.7713], ["O", 0.4489, 0.9632, 0.9632], ["O", 0.1214, 0.5409, 0.8788], ["O", 0.3427, 0.5752, 0.7367], ["Y", 0.2906, 0.9995, 0.6655], ["O", 0.5194, 0.5545, 0.7029], ["Si", 0.2048, 0.1228, 0.7201], ["Si", 0.2694, 0.4772, 0.9446], ["O", 0.3317, 0.0849, 0.7267], ["O", 0.0307, 0.9605, 0.9631], ["O", 0.309, 0.1671, 0.9597], ["Si", 0.1074, 0.6148, 0.7997], ["N", 0.2026, 0.0715, 0.8985], ["Y", 0.8219, 0.9622, 0.7666], ["N", 0.4091, 0.6097, 0.9627], ["Si", 0.5146, 0.3328, 0.6471], ["O", 0.9906, 0.4986, 0.8228], ["Si", 0.8943, 0.5694, 0.7218], ["Si", 0.6295, 0.1206, 0.7918], ["O", 0.6721, 0.2457, 0.7075], ["Si", 0.2404, 0.1548, 0.8674], ["Y", 0.4559, 0.1213, 0.9362], ["Y", 0.5005, 0.014, 0.7219], ["O", 0.6418, 0.978, 0.7903], ["O", 0.0371, 0.714, 0.7284], ["Si", 0.5625, 0.6785, 0.9426], ["O", 0.1819, 0.2802, 0.8074], ["Si", 0.8749, 0.3249, 0.8258], ["O", 0.9387, 0.5163, 0.9145], ["Y", 0.8324, 0.2801, 0.7455], ["O", 0.4719, 0.2919, 0.6804], ["Si", 0.1703, 0.5033, 0.6487], ["Y", 0.213, 0.6603, 0.7159], ["Y", 0.7447, 0.4797, 0.9322], ["Y", 0.4421, 0.7587, 0.7803], ["Si", 0.9855, 0.8197, 0.9438], ["N", 0.503, 0.4775, 0.6415], ["O", 0.2001, 0.5028, 0.6824], ["O", 0.1874, 0.1173, 0.6855], ["Y", 0.1324, 0.1663, 0.9324], ["O", 0.4396, 0.626, 0.8655], ["O", 0.7925, 0.483, 0.7496], ["O", 0.9888, 0.3079, 0.9133], ["O", 0.3047, 0.4003, 0.9198], ["Y", 0.1771, 0.8959, 0.7569], ["O", 0.8949, 0.1872, 0.6931], ["Si", 0.6325, 0.9848, 0.6476], ["O", 0.5749, 0.1467, 0.7615], ["O", 0.8448, 0.2206, 0.9613], ["O", 0.6455, 0.8496, 0.6378], ["N", 0.7745, 0.2785, 0.7965], ["O", 0.6066, 0.5407, 0.8327], ["O", 0.6607, 0.3343, 0.6384], ["O", 0.341, 0.8347, 0.7513], ["O", 0.9593, 0.0095, 0.8048], ["O", 0.7041, 0.8052, 0.8516], ["O", 0.0771, 0.0144, 0.7405], ["O", 0.7353, 0.7311, 0.7957], ["Y", 0.5804, 0.3758, 0.7195], ["O", 0.6328, 0.992, 0.6822], ["Si", 0.0398, 0.1573, 0.8214], ["O", 0.3615, 0.9499, 0.8981], ["Y", 0.5878, 0.1371, 0.8737], ["N", 0.6159, 0.7681, 0.909], ["O", 0.2937, 0.6433, 0.635], ["O", 0.2641, 0.2898, 0.7268], ["O", 0.4951, 0.9888, 0.6365], ["O", 0.8009, 0.8958, 0.6955], ["Y", 0.9146, 0.5732, 0.8683], ["Si", 0.0585, 0.4764, 0.9096], ["Si", 0.3931, 0.1396, 0.814], ["O", 0.5979, 0.7562, 0.7481], ["O", 0.7802, 0.5655, 0.699], ["O", 0.1668, 0.3432, 0.9649], ["O", 0.5814, 0.5413, 0.9395], ["O", 0.3717, 0.5478, 0.7912], ["N", 0.1247, 0.8068, 0.868], ["N", 0.6958, 0.8161, 0.9597], ["Si", 0.777, 0.8817, 0.9269], ["O", 0.774, 0.1319, 0.6373], ["O", 0.2589, 0.0239, 0.7968], ["Y", 0.0735, 0.8875, 0.8279], ["O", 0.9036, 0.6751, 0.963], ["Y", 0.8278, 0.3183, 0.6723], ["Y", 0.7042, 0.6947, 0.6707], ["Y", 0.3043, 0.3652, 0.6794], ["O", 0.8727, 0.7072, 0.8382], ["O", 0.3801, 0.1865, 0.6338], ["O", 0.0657, 0.7356, 0.7933], ["O", 0.6992, 0.1563, 0.9127]]}, "structure_after_r2scan": {"lattice_angstrom": [[9.567, 5.524, 0.0], [-9.567, 5.524, 0.0], [0.0, 0.0, 46.916]], "sites_fractional": [["Ga", 0.9997, 0.5007, 0.5988], ["Ga", 0.1628, 0.8309, 0.5982], ["Ga", 0.999, 0.9949, 0.5927], ["Ga", 0.1692, 0.3371, 0.5992], ["Ga", 0.3308, 0.6662, 0.5971], ["Ga", 0.3406, 0.1666, 0.5977], ["Ga", 0.4973, 0.497, 0.6012], ["Ga", 0.6635, 0.8279, 0.5984], ["Ga", 0.4953, 0.9979, 0.5972], ["Ga", 0.667, 0.3338, 0.5982], ["Ga", 0.8303, 0.6697, 0.6], ["Ga", 0.8282, 0.1645, 0.5985], ["N", 0.1624, 0.6649, 0.5837], ["N", 0.3315, 0.998, 0.5836], ["N", 0.1685, 0.1671, 0.5866], ["N", 0.3336, 0.4993, 0.5842], ["N", 0.4988, 0.8324, 0.5841], ["N", 0.5024, 0.3341, 0.5836], ["N", 0.6611, 0.6636, 0.5846], ["N", 0.8327, 0.9992, 0.585], ["N", 0.6641, 0.1663, 0.5842], ["N", 0.8341, 0.5018, 0.5859], ["N", 0.9977, 0.8307, 0.5828], ["N", 0.9973, 0.33, 0.5855], ["Ga", 0.166, 0.6664, 0.5428], ["Ga", 0.3333, 0.9997, 0.5426], ["Ga", 0.1686, 0.1685, 0.5429], ["Ga", 0.3348, 0.5003, 0.5432], ["Ga", 0.4996, 0.8329, 0.5428], ["Ga", 0.5011, 0.3347, 0.5429], ["Ga", 0.6652, 0.6654, 0.5435], ["Ga", 0.8317, 0.9997, 0.5425], ["Ga", 0.6658, 0.1671, 0.5428], ["Ga", 0.8336, 0.5007, 0.5436], ["Ga", 0.9995, 0.8312, 0.5419], ["Ga", 0.9998, 0.3332, 0.5434], ["N", 0.0, 0.5, 0.529], ["N", 0.1667, 0.8333, 0.529], ["N", 0.0, 0.0, 0.529], ["N", 0.1667, 0.3333, 0.529], ["N", 0.3333, 0.6667, 0.529], ["N", 0.3333, 0.1667, 0.529], ["N", 0.5, 0.5, 0.529], ["N", 0.6667, 0.8333, 0.529], ["N", 0.5, 0.0, 0.529], ["N", 0.6667, 0.3333, 0.529], ["N", 0.8333, 0.6667, 0.529], ["N", 0.8333, 0.1667, 0.529], ["Ga", 0.0, 0.5, 0.4873], ["Ga", 0.1667, 0.8333, 0.4873], ["Ga", 0.0, 0.0, 0.4873], ["Ga", 0.1667, 0.3333, 0.4873], ["Ga", 0.3333, 0.6667, 0.4873], ["Ga", 0.3333, 0.1667, 0.4873], ["Ga", 0.5, 0.5, 0.4873], ["Ga", 0.6667, 0.8333, 0.4873], ["Ga", 0.5, 0.0, 0.4873], ["Ga", 0.6667, 0.3333, 0.4873], ["Ga", 0.8333, 0.6667, 0.4873], ["Ga", 0.8333, 0.1667, 0.4873], ["N", 0.1667, 0.6667, 0.4737], ["N", 0.3333, 1.0, 0.4737], ["N", 0.1667, 0.1667, 0.4737], ["N", 0.3333, 0.5, 0.4737], ["N", 0.5, 0.8333, 0.4737], ["N", 0.5, 0.3333, 0.4737], ["N", 0.6667, 0.6667, 0.4737], ["N", 0.8333, 1.0, 0.4737], ["N", 0.6667, 0.1667, 0.4737], ["N", 0.8333, 0.5, 0.4737], ["N", 0.0, 0.8333, 0.4737], ["N", 1.0, 0.3333, 0.4737], ["Ga", 0.1667, 0.6667, 0.432], ["Ga", 0.3333, 1.0, 0.432], ["Ga", 0.1667, 0.1667, 0.432], ["Ga", 0.3333, 0.5, 0.432], ["Ga", 0.5, 0.8333, 0.432], ["Ga", 0.5, 0.3333, 0.432], ["Ga", 0.6667, 0.6667, 0.432], ["Ga", 0.8333, 1.0, 0.432], ["Ga", 0.6667, 0.1667, 0.432], ["Ga", 0.8333, 0.5, 0.432], ["Ga", 0.0, 0.8333, 0.432], ["Ga", 1.0, 0.3333, 0.432], ["N", 0.0, 0.5, 0.4183], ["N", 0.1667, 0.8333, 0.4183], ["N", 0.0, 0.0, 0.4183], ["N", 0.1667, 0.3333, 0.4183], ["N", 0.3333, 0.6667, 0.4183], ["N", 0.3333, 0.1667, 0.4183], ["N", 0.5, 0.5, 0.4183], ["N", 0.6667, 0.8333, 0.4183], ["N", 0.5, 0.0, 0.4183], ["N", 0.6667, 0.3333, 0.4183], ["N", 0.8333, 0.6667, 0.4183], ["N", 0.8333, 0.1667, 0.4183], ["Ga", 0.0, 0.5, 0.3766], ["Ga", 0.1667, 0.8333, 0.3766], ["Ga", 0.0, 0.0, 0.3766], ["Ga", 0.1667, 0.3333, 0.3766], ["Ga", 0.3333, 0.6667, 0.3766], ["Ga", 0.3333, 0.1667, 0.3766], ["Ga", 0.5, 0.5, 0.3766], ["Ga", 0.6667, 0.8333, 0.3766], ["Ga", 0.5, 0.0, 0.3766], ["Ga", 0.6667, 0.3333, 0.3766], ["Ga", 0.8333, 0.6667, 0.3766], ["Ga", 0.8333, 0.1667, 0.3766], ["N", 0.1667, 0.6667, 0.363], ["N", 0.3333, 1.0, 0.363], ["N", 0.1667, 0.1667, 0.363], ["N", 0.3333, 0.5, 0.363], ["N", 0.5, 0.8333, 0.363], ["N", 0.5, 0.3333, 0.363], ["N", 0.6667, 0.6667, 0.363], ["N", 0.8333, 1.0, 0.363], ["N", 0.6667, 0.1667, 0.363], ["N", 0.8333, 0.5, 0.363], ["N", 0.0, 0.8333, 0.363], ["N", 1.0, 0.3333, 0.363], ["H", 0.3333, 1.0, 0.3412], ["H", 0.1667, 0.1667, 0.3412], ["H", 0.3333, 0.5, 0.3412], ["H", 0.5, 0.8333, 0.3412], ["H", 0.6667, 0.6667, 0.3412], ["H", 0.6667, 0.1667, 0.3412], ["H", 0.8333, 0.5, 0.3412], ["H", 0.0, 0.8333, 0.3412], ["H", 1.0, 0.3333, 0.3412], ["Ga", 0.0, 0.4989, 0.0042], ["Ga", 0.1714, 0.8375, 0.0049], ["Ga", 0.003, 0.9971, 0.0003], ["Ga", 0.1671, 0.3345, 0.0035], ["Ga", 0.3549, 0.6677, 0.9977], ["Ga", 0.3301, 0.1707, 0.998], ["Ga", 0.4947, 0.5077, 0.9995], ["Ga", 0.6788, 0.8397, 0.9986], ["Ga", 0.5006, 0.9986, 0.9983], ["Ga", 0.6571, 0.3262, 0.9983], ["Ga", 0.8375, 0.6685, 0.9984], ["Ga", 0.8352, 0.177, 0.9978], ["N", 0.1758, 0.6678, 0.01], ["N", 0.3345, 0.0052, 0.014], ["N", 0.1641, 0.1653, 0.0142], ["N", 0.3311, 0.5001, 0.0164], ["N", 0.5085, 0.835, 0.0131], ["N", 0.4959, 0.3389, 0.0126], ["N", 0.6702, 0.6653, 0.0131], ["N", 0.8412, 0.0104, 0.0122], ["N", 0.666, 0.1659, 0.0134], ["N", 0.8313, 0.4974, 0.0122], ["N", 0.0008, 0.8301, 0.0151], ["N", 0.0008, 0.3358, 0.0151], ["Ga", 0.1695, 0.6666, 0.0555], ["Ga", 0.3356, 0.003, 0.0554], ["Ga", 0.1668, 0.1658, 0.0554], ["Ga", 0.3338, 0.5002, 0.0565], ["Ga", 0.5017, 0.834, 0.0546], ["Ga", 0.499, 0.3345, 0.0543], ["Ga", 0.6665, 0.666, 0.0547], ["Ga", 0.8341, 0.0019, 0.0544], ["Ga", 0.6666, 0.1663, 0.0546], ["Ga", 0.8308, 0.4992, 0.0549], ["Ga", 0.9986, 0.8329, 0.0562], ["Ga", 0.9993, 0.3318, 0.0563], ["N", 0.0, 0.5, 0.069], ["N", 0.1667, 0.8333, 0.069], ["N", 0.0, 0.0, 0.069], ["N", 0.1667, 0.3333, 0.069], ["N", 0.3333, 0.6667, 0.069], ["N", 0.3333, 0.1667, 0.069], ["N", 0.5, 0.5, 0.069], ["N", 0.6667, 0.8333, 0.069], ["N", 0.5, 0.0, 0.069], ["N", 0.6667, 0.3333, 0.069], ["N", 0.8333, 0.6667, 0.069], ["N", 0.8333, 0.1667, 0.069], ["Ga", 0.0, 0.5, 0.1107], ["Ga", 0.1667, 0.8333, 0.1107], ["Ga", 0.0, 0.0, 0.1107], ["Ga", 0.1667, 0.3333, 0.1107], ["Ga", 0.3333, 0.6667, 0.1107], ["Ga", 0.3333, 0.1667, 0.1107], ["Ga", 0.5, 0.5, 0.1107], ["Ga", 0.6667, 0.8333, 0.1107], ["Ga", 0.5, 0.0, 0.1107], ["Ga", 0.6667, 0.3333, 0.1107], ["Ga", 0.8333, 0.6667, 0.1107], ["Ga", 0.8333, 0.1667, 0.1107], ["N", 0.1667, 0.6667, 0.1244], ["N", 0.3333, 1.0, 0.1244], ["N", 0.1667, 0.1667, 0.1244], ["N", 0.3333, 0.5, 0.1244], ["N", 0.5, 0.8333, 0.1244], ["N", 0.5, 0.3333, 0.1244], ["N", 0.6667, 0.6667, 0.1244], ["N", 0.8333, 1.0, 0.1244], ["N", 0.6667, 0.1667, 0.1244], ["N", 0.8333, 0.5, 0.1244], ["N", 0.0, 0.8333, 0.1244], ["N", 1.0, 0.3333, 0.1244], ["Ga", 0.1667, 0.6667, 0.1661], ["Ga", 0.3333, 1.0, 0.1661], ["Ga", 0.1667, 0.1667, 0.1661], ["Ga", 0.3333, 0.5, 0.1661], ["Ga", 0.5, 0.8333, 0.1661], ["Ga", 0.5, 0.3333, 0.1661], ["Ga", 0.6667, 0.6667, 0.1661], ["Ga", 0.8333, 1.0, 0.1661], ["Ga", 0.6667, 0.1667, 0.1661], ["Ga", 0.8333, 0.5, 0.1661], ["Ga", 0.0, 0.8333, 0.1661], ["Ga", 1.0, 0.3333, 0.1661], ["N", 0.0, 0.5, 0.1797], ["N", 0.1667, 0.8333, 0.1797], ["N", 0.0, 0.0, 0.1797], ["N", 0.1667, 0.3333, 0.1797], ["N", 0.3333, 0.6667, 0.1797], ["N", 0.3333, 0.1667, 0.1797], ["N", 0.5, 0.5, 0.1797], ["N", 0.6667, 0.8333, 0.1797], ["N", 0.5, 0.0, 0.1797], ["N", 0.6667, 0.3333, 0.1797], ["N", 0.8333, 0.6667, 0.1797], ["N", 0.8333, 0.1667, 0.1797], ["Ga", 0.0, 0.5, 0.2214], ["Ga", 0.1667, 0.8333, 0.2214], ["Ga", 0.0, 0.0, 0.2214], ["Ga", 0.1667, 0.3333, 0.2214], ["Ga", 0.3333, 0.6667, 0.2214], ["Ga", 0.3333, 0.1667, 0.2214], ["Ga", 0.5, 0.5, 0.2214], ["Ga", 0.6667, 0.8333, 0.2214], ["Ga", 0.5, 0.0, 0.2214], ["Ga", 0.6667, 0.3333, 0.2214], ["Ga", 0.8333, 0.6667, 0.2214], ["Ga", 0.8333, 0.1667, 0.2214], ["N", 0.1667, 0.6667, 0.2351], ["N", 0.3333, 1.0, 0.2351], ["N", 0.1667, 0.1667, 0.2351], ["N", 0.3333, 0.5, 0.2351], ["N", 0.5, 0.8333, 0.2351], ["N", 0.5, 0.3333, 0.2351], ["N", 0.6667, 0.6667, 0.2351], ["N", 0.8333, 1.0, 0.2351], ["N", 0.6667, 0.1667, 0.2351], ["N", 0.8333, 0.5, 0.2351], ["N", 0.0, 0.8333, 0.2351], ["N", 1.0, 0.3333, 0.2351], ["H", 0.3333, 1.0, 0.2568], ["H", 0.1667, 0.1667, 0.2568], ["H", 0.3333, 0.5, 0.2568], ["H", 0.5, 0.8333, 0.2568], ["H", 0.6667, 0.6667, 0.2568], ["H", 0.6667, 0.1667, 0.2568], ["H", 0.8333, 0.5, 0.2568], ["H", 0.0, 0.8333, 0.2568], ["H", 1.0, 0.3333, 0.2568], ["O", 0.7479, 0.5405, 0.8866], ["O", 0.5306, 0.1016, 0.8165], ["Si", 0.8637, 0.2094, 0.9286], ["O", 0.7497, 0.0535, 0.7319], ["Y", 0.5259, 0.4729, 0.8889], ["N", 0.8863, 0.0711, 0.9275], ["O", 0.9986, 0.2213, 0.7563], ["Si", 0.8032, 0.0478, 0.6993], ["O", 0.2115, 0.5661, 0.9338], ["O", 0.9508, 0.4758, 0.7127], ["Y", 0.2186, 0.3752, 0.7625], ["O", 0.5389, 0.4989, 0.7426], ["O", 0.5435, 0.2842, 0.9001], ["Y", 0.3153, 0.7736, 0.8653], ["Y", 0.3405, 0.4944, 0.8332], ["Si", 0.7142, 0.7037, 0.8337], ["O", 0.3233, 0.3401, 0.8651], ["O", 0.8881, 0.8353, 0.9188], ["O", 0.2833, 0.6694, 0.819], ["Si", 0.1988, 0.9244, 0.8952], ["O", 0.8332, 0.7162, 0.636], ["Si", 0.592, 0.8047, 0.8774], ["O", 0.118, 0.1035, 0.8462], ["O", 0.5605, 0.9291, 0.8689], ["O", 0.1274, 0.848, 0.9265], ["O", 0.3279, 0.8502, 0.698], ["O", 0.0121, 0.4811, 0.6392], ["Y", 0.6078, 0.5135, 0.7865], ["O", 0.9576, 0.2243, 0.8362], ["O", 0.4734, 0.294, 0.7958], ["O", 0.1584, 0.8531, 0.6353], ["O", 0.3822, 0.1538, 0.8475], ["O", 0.6191, 0.3038, 0.961], ["O", 0.1782, 0.3696, 0.6386], ["Si", 0.5079, 0.6155, 0.7279], ["O", 0.7996, 0.3299, 0.8523], ["O", 0.1373, 0.5352, 0.7713], ["O", 0.461, 0.9734, 0.9617], ["O", 0.1503, 0.5582, 0.8781], ["O", 0.3439, 0.5688, 0.7346], ["Y", 0.2956, 0.976, 0.6652], ["O", 0.5202, 0.6072, 0.6939], ["Si", 0.2149, 0.113, 0.7198], ["Si", 0.2894, 0.4809, 0.9445], ["O", 0.3484, 0.0878, 0.7303], ["O", 0.0367, 0.9655, 0.9629], ["O", 0.3071, 0.1691, 0.9598], ["Si", 0.1321, 0.6088, 0.8007], ["N", 0.2186, 0.0889, 0.8967], ["Y", 0.8799, 0.9969, 0.7594], ["N", 0.4327, 0.6011, 0.9647], ["Si", 0.5166, 0.3304, 0.6492], ["O", 0.0123, 0.4906, 0.8227], ["Si", 0.8877, 0.5757, 0.7257], ["Si", 0.6445, 0.121, 0.7905], ["O", 0.6742, 0.2377, 0.707], ["Si", 0.2635, 0.1751, 0.8655], ["Y", 0.4469, 0.1233, 0.9354], ["Y", 0.5158, 0.9897, 0.7241], ["O", 0.6448, 0.9748, 0.7881], ["O", 0.0363, 0.7107, 0.7361], ["Si", 0.5858, 0.681, 0.9427], ["O", 0.1842, 0.3014, 0.8081], ["Si", 0.8886, 0.3202, 0.8252], ["O", 0.9636, 0.5313, 0.9132], ["Y", 0.8452, 0.2895, 0.7451], ["O", 0.4875, 0.3149, 0.6834], ["Si", 0.1684, 0.5092, 0.6489], ["Y", 0.2032, 0.6483, 0.7194], ["Y", 0.7466, 0.4471, 0.9272], ["Y", 0.4802, 0.7599, 0.7808], ["Si", 0.9878, 0.8256, 0.9427], ["N", 0.492, 0.4635, 0.6401], ["O", 0.1939, 0.5101, 0.6827], ["O", 0.1907, 0.0766, 0.6866], ["Y", 0.1391, 0.1739, 0.9315], ["O", 0.4458, 0.6603, 0.8694], ["O", 0.7764, 0.4754, 0.7509], ["O", 0.0183, 0.327, 0.914], ["O", 0.3225, 0.4036, 0.9197], ["Y", 0.1993, 0.8955, 0.7596], ["O", 0.9072, 0.2073, 0.6907], ["Si", 0.642, 0.9881, 0.6478], ["O", 0.5917, 0.1523, 0.76], ["O", 0.8647, 0.258, 0.9622], ["O", 0.6586, 0.8566, 0.6374], ["N", 0.802, 0.2619, 0.795], ["O", 0.5772, 0.5463, 0.8389], ["O", 0.6652, 0.3381, 0.6391], ["O", 0.3587, 0.8322, 0.7551], ["O", 0.9732, 0.0227, 0.803], ["O", 0.7182, 0.8123, 0.8577], ["O", 0.0916, 0.0162, 0.743], ["O", 0.6945, 0.7383, 0.8008], ["Y", 0.5479, 0.3084, 0.7282], ["O", 0.647, 0.9897, 0.6825], ["Si", 0.0516, 0.165, 0.8217], ["O", 0.3623, 0.9548, 0.897], ["Y", 0.6059, 0.1598, 0.8721], ["N", 0.6248, 0.7915, 0.9126], ["O", 0.295, 0.6474, 0.6351], ["O", 0.2744, 0.2817, 0.724], ["O", 0.4999, 0.9848, 0.6372], ["O", 0.8417, 0.9272, 0.6978], ["Y", 0.9302, 0.5777, 0.8655], ["Si", 0.0877, 0.4966, 0.9092], ["Si", 0.4103, 0.1489, 0.8126], ["O", 0.6017, 0.766, 0.7432], ["O", 0.8043, 0.6035, 0.701], ["O", 0.178, 0.3505, 0.9647], ["O", 0.6073, 0.5505, 0.9349], ["O", 0.416, 0.5346, 0.7904], ["N", 0.1284, 0.8185, 0.8662], ["N", 0.7169, 0.8152, 0.9615], ["Si", 0.7878, 0.9002, 0.9293], ["O", 0.7776, 0.1373, 0.6372], ["O", 0.2648, 0.0244, 0.8001], ["Y", 0.0638, 0.8843, 0.8263], ["O", 0.9102, 0.6802, 0.9614], ["Y", 0.8302, 0.3358, 0.6729], ["Y", 0.7385, 0.7211, 0.6734], ["Y", 0.3326, 0.4028, 0.6786], ["O", 0.858, 0.6958, 0.8343], ["O", 0.3898, 0.177, 0.636], ["O", 0.1027, 0.739, 0.798], ["O", 0.7357, 0.2126, 0.9123]]}, "definitions": "The barrier for holes is the channel's valence edge less the insulator's, and that for electrons is the insulator's conduction edge less the channel's. By our own rule, the glass's valence edge passes over one filled level for every 20 anions, which in oxides usually puts it 0.2 to 0.7 eV under the highest, and with nitrogen can put it further. Its conduction edge passes over up to as many empty levels that are spread over fewer than ten atoms.", "run_times": ["r²SCAN and HSE06 on the channel's crystal (4 atoms): 11 s on 16 vCPUs (Intel Xeon).", "melt, quench and vibrations of the glass with PET-MAD, 6 runs (112 atoms): 2,660 to 3,033 s each on 4 vCPUs (AMD EPYC).", "r²SCAN relaxation of the glass in the DFT code, 6 runs (112 atoms): 192 to 630 s each on 16 vCPUs (AMD EPYC, Intel Xeon).", "levels of the glass in the DFT code, once with HSE06 and twice with dielectric-dependent PBE0, 6 runs (112 atoms): 183 to 418 s each on 16 vCPUs (AMD EPYC, Intel Xeon).", "melt and quench of the insulator on the channel with PET-MAD, 10 runs (294 atoms): 1,154 to 3,158 s each on 16 vCPUs (AMD EPYC, Intel Xeon).", "r²SCAN relaxation of the stack in the DFT code, 10 runs (384 atoms): 391 to 942 s each on 16 vCPUs (AMD EPYC, Intel Xeon)."]}